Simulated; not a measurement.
{"formula": "NbSe3", "space_group": "P2_1/m", "property": "the elastic constants, and the bulk, shear and Young's moduli", "method": {"name": "small strains, starting from the crystal as relaxed in r²SCAN", "program": "VASP 6.6.1", "run_in": "r²SCAN", "as_run": ["VASP strained the relaxed crystal, in r²SCAN."], "by_quantity": ["bulk modulus: r²SCAN, Hill's mean"], "in_general": "The cell is strained slightly along each independent direction, its atoms are relaxed, and the elastic constants are read from the stresses, in the ground state's own method and magnetic order. The moduli are Hill's means for a dense polycrystal at 0 K. They say how a perfect crystal gives at first, and nothing of when it yields or breaks. Our DFT code, VASP or ABINIT gives the forces and stresses, and our own scripts fit the constants to them. Outside our DFT code they also relax the atoms, and they correct VASP's stress for its cutoff."}, "notes": ["VASP strained the relaxed crystal, in r²SCAN."], "caution": "Some of these results are doubtful; see the notes after them.", "structure": {"cell": {"a": 10.33, "b": 3.51, "c": 15.835, "beta": 109.12}, "sites": [["Nb", "2e", 0.0332, 0.25, 0.3839], ["Nb", "2e", 0.3384, 0.25, 0.0388], ["Nb", "2e", 0.3839, 0.25, 0.7081], ["Se", "2e", 0.1214, 0.25, 0.5676], ["Se", "2e", 0.4143, 0.25, 0.2219], ["Se", "2e", 0.4605, 0.25, 0.907], ["Se", "2e", 0.5882, 0.25, 0.4087], ["Se", "2e", 0.7611, 0.25, 0.5835], ["Se", "2e", 0.7798, 0.25, 0.2519], ["Se", "2e", 0.8239, 0.25, 0.074], ["Se", "2e", 0.8305, 0.25, 0.926], ["Se", "2e", 0.9356, 0.25, 0.7332]], "relaxed_in": "r²SCAN", "starting_structure": "a measured one from the Crystallography Open Database"}, "values": {"bulk_modulus_in_GPa": 32, "shear_modulus_in_GPa": 20, "Young's_modulus_in_GPa": 49}, "notes_on_the_results": {"notes": ["Elastic constants in GPa (atoms relaxed under strains of about 2%, x along a and y in the plane of a and b): C₁₁ = 31.7, C₁₂ = 10.7, C₁₃ = 16.6, C₂₂ = 152, C₂₃ = 18.3, C₃₃ = 73.1, C₄₄ = 30.7, C₅₅ = 17.6, C₆₆ = 11.5, C₁₅ = 3.5, C₂₅ = 5.2, C₃₅ = 16.6, C₄₆ = 11.5.", "A polycrystal, by Hill's mean: bulk modulus 31.5 GPa, shear modulus 20.0 GPa, Young's modulus 49.5 GPa, Poisson's ratio 0.24. The crystal is so anisotropic that the mean is only a rough guide, since Reuss's and Voigt's bounds put the bulk modulus between 24.4 and 38.7 GPa and the shear modulus between 13.9 and 26.0 GPa.", "A strain moves atoms by up to 0.14 Å, so a constant may depend on the strain's size."]}, "run_times": {"this_calculation": ["The learned potential PET-OMat, finite-difference Hessian to precondition DFT's relaxation, 9 runs (24 atoms): 12 to 19 s each on 4 vCPUs, summing to 2.5 min.", "VASP, r²SCAN relaxation in a fixed cell for the elastic constants, 9 runs (24 atoms, 384 k-points): from 58 min (3 steps) to 2.6 h (4 steps) on 32 vCPUs, summing to 18 h.", "VASP, r²SCAN single point for the elastic constants (24 atoms, 384 k-points): 33 min on 32 vCPUs (AMD EPYC).", "Together these used 599 vCPU-hours."]}}